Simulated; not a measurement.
{"material": "amorphous SiO₂/largely crystalline HfO₂ with an oxide layer of 75% Dy and 25% Zr", "family": "dipole layers between amorphous silica and largely crystalline hafnia", "design": {"dopant": "Dy", "codopant": "Zr", "share": 25}, "added_cations_1e14_per_cm2": {"Dy": 5.44, "Zr": 1.81}, "method": "Learned potentials made this structure. NEP89 quenched the two films, and PET-MAD relaxed them, and then, with every mass set to 25 u, melted the middle of the stack at 5000 K, held it at 3200 K for 4.5 ps, cooled it to 1400 K in 9 ps and then to 100 K, and relaxed it. r²SCAN in our DFT code at 500 eV (PAW, Γ point, dipole correction) then relaxed it for up to 12 steps, towards 0.12 eV/Å. Atoms tagged 0 stayed where the potentials put them, and those tagged 2 moved as one body. The undoped stacks' and crystalline oxides' values were calculated beforehand in our DFT code, with the same PAW files. A threshold shift is the vacuum step of a blank, which is the same stack with a layer of HfO₂, less this stack's. The learned potential is poor for open 4f shells, so it melted Y in place of Dy, and only the DFT relaxation tells the two apart. There Dy is trivalent, with its 4f electrons held in the core, so their levels are left out of the gap.", "check_against_measurements": "This method missed its check: for six elements, differences between mean shifts were 0.32 V off, where 0.25 was allowed and predicting no change gives 0.44. That supports a large change's direction, and not its size. The other quantities are unchecked. Measured with Dy alone, in other stacks: about −0.25 V from a 1 nm cap, of which an unknown share reached the interface (Van Elshocht et al., Journal of Vacuum Science and Technology B 27, 209, 2009). No measured shift was compared for Zr.", "limits": "There is no silicon channel, gate metal or fixed charge, and the layer was put at the interface by hand. The potentials have no explicit long-range electrostatics. PET-MAD's energies favour large dipoles more than r²SCAN's do, so it probably exaggerates differences between layers. The slab's free faces can set its gap. The melt's height is fixed by an assumed volume for each oxide, which the added thickness mostly repeats.", "note": "This is one small glass. Its step scatters from glass to glass by 0.6 to 1.2 V, depending on the layer, so only the mean of many is a prediction. A state's shares are as our DFT code divides it among the atoms, and another division would give other shares.", "caution": "Some of these results are doubtful; see the notes after them.", "zero_of_the_shifts": "The blank only adds HfO₂ to HfO₂, which should shift nothing, yet its vacuum step lies 0.26 ± 0.05 V from that of the stack with no layer, for an unknown cause. So the zero of these shifts is unsure by about that much, and those from the blank were mostly more negative than the measured ones.", "threshold_shift_of_all_cells_V": {"mean": -0.361, "standard_error": 0.074, "cells": 127, "mean_from_the_stack_with_no_layer": -0.1}, "r2SCAN": {"vacuum_step_hafnia_less_silica_eV": -1.485, "slab_gap_eV": 4.515, "highest_filled_state_shares": {"Si": 0.0, "O": 0.95, "Hf": 0.04, "Zr": 0.0, "Dy": 0.01}, "lowest_empty_state_shares": {"Si": 0.01, "O": 0.43, "Hf": 0.21, "Zr": 0.24, "Dy": 0.1}, "threshold_shift_V": -0.537, "largest_force_left_eV_per_angstrom": 0.087, "dopants": {"Dy": {"effective_coordination_number": 5.27, "oxygen_bond_angstrom": 2.259, "share_of_its_oxygens_on_Si": 0.27, "share_of_its_oxygens_on_Hf": 0.69}, "Zr": {"effective_coordination_number": 4.95, "oxygen_bond_angstrom": 2.06, "share_of_its_oxygens_on_Si": 0.45, "share_of_its_oxygens_on_Hf": 0.64}}, "Si_O_Si_bridges": 43, "oxygens_on_one_Si": 11, "O_O_bonds": 0}, "structure_from_the_learned_potentials": {"cell_angstrom": [10.5, 10.5, 29.0], "elements": "Si O Si O Si O Si Si O O O Si O Si O O O Si O O O O Si O Si O O O O Si O O O O O O Si Si Si Si Si O O O O O Si O O O O O O O O O Si O O O Si Si O O O Si O Si O O Si Si O O Hf Hf O O Hf O Hf O O O O Hf Hf O Hf O Hf O O Hf O O O O O Hf O Hf O O O O Hf O O O O Hf O O Hf O O Hf Hf O O Hf O Hf Hf O Hf O O O Hf O O O Hf O O O O O O Hf Hf O Zr O O O O O Dy Dy O Dy O O Dy O O Dy O Dy Zr O O", "tags": "010100001111110111111101100110010010111010000111100000100001010011010010121221122121122112221112211121211111221211112211122212121221221222121222111111111111111111111", "positions_angstrom": [[3.743, 9.258, 7.284], [6.099, 3.497, 10.633], [0.996, 9.025, 6.442], [4.246, 1.628, 11.182], [5.669, 6.847, 7.45], [3.729, 0.395, 7.497], [1.188, 6.043, 6.123], [9.689, 3.949, 5.892], [10.369, 9.771, 11.912], [2.624, 5.823, 12.109], [10.216, 1.319, 15.888], [8.692, 1.345, 9.313], [7.965, 9.217, 12.688], [2.478, 4.239, 11.833], [6.398, 7.084, 8.875], [7.885, 6.844, 14.215], [6.475, 4.215, 13.084], [1.021, 6.646, 16.334], [0.221, 4.459, 9.859], [1.469, 7.68, 10.489], [2.345, 6.046, 15.629], [3.147, 3.228, 12.972], [3.985, 4.706, 6.244], [0.248, 1.806, 10.961], [3.454, 1.627, 12.615], [5.349, 4.508, 5.319], [6.988, 3.467, 7.152], [8.79, 2.809, 9.949], [2.01, 0.743, 12.565], [10.188, 5.199, 8.557], [9.614, 4.097, 7.519], [4.129, 0.993, 13.897], [8.946, 6.193, 8.842], [3.477, 3.138, 6.483], [4.823, 4.924, 15.876], [4.702, 2.614, 8.565], [7.132, 4.319, 11.641], [8.834, 9.398, 11.346], [4.641, 2.906, 10.181], [4.295, 1.884, 7.18], [10.07, 3.34, 10.878], [2.595, 9.152, 6.135], [4.532, 5.652, 7.495], [8.241, 4.316, 5.186], [0.747, 9.041, 8.053], [3.332, 3.892, 10.481], [1.599, 7.138, 12.061], [8.469, 8.115, 10.429], [0.847, 3.911, 12.036], [8.18, 1.117, 6.148], [0.695, 7.567, 5.776], [9.844, 1.242, 8.158], [0.072, 10.287, 5.954], [0.232, 5.026, 5.306], [1.719, 10.265, 10.119], [2.716, 5.594, 5.719], [6.854, 4.629, 6.001], [5.634, 1.477, 6.368], [7.288, 1.22, 8.559], [8.878, 4.006, 11.967], [9.772, 1.103, 6.506], [0.93, 0.413, 11.356], [5.046, 8.304, 6.947], [3.22, 8.6, 8.677], [7.32, 5.788, 10.958], [7.758, 6.798, 9.763], [6.85, 6.189, 6.511], [1.754, 8.829, 9.35], [0.929, 5.877, 7.734], [10.278, 2.436, 5.708], [7.447, 8.41, 13.99], [7.044, 1.832, 7.063], [6.932, 0.147, 17.645], [3.112, 3.231, 21.801], [5.508, 1.566, 18.42], [1.863, 6.723, 23.387], [5.966, 4.977, 23.811], [9.467, 10.148, 18.06], [2.955, 10.211, 19.635], [0.716, 4.974, 23.814], [1.864, 3.225, 23.387], [4.316, 1.511, 20.065], [8.361, 3.224, 21.802], [7.004, 1.375, 19.893], [6.478, 6.362, 19.048], [9.775, 8.473, 22.283], [7.113, 3.225, 23.388], [4.069, 6.778, 18.02], [2.802, 3.393, 19.752], [0.719, 8.474, 23.808], [4.526, 8.477, 22.283], [5.64, 10.227, 21.998], [4.265, 5.027, 20.125], [5.366, 5.033, 17.962], [7.027, 8.672, 19.742], [0.718, 1.476, 23.81], [8.36, 6.728, 21.801], [9.53, 1.491, 20.136], [0.67, 8.238, 16.064], [5.48, 8.292, 18.525], [3.159, 4.979, 23.759], [8.26, 6.838, 19.722], [0.389, 6.722, 21.998], [3.806, 3.651, 18.03], [4.252, 8.41, 20.158], [1.76, 8.416, 19.864], [8.181, 10.295, 19.665], [9.587, 8.503, 20.134], [0.391, 3.226, 21.997], [3.11, 10.224, 21.8], [3.525, 9.102, 15.597], [9.776, 4.973, 22.284], [1.653, 4.949, 19.921], [9.054, 7.332, 17.907], [0.358, 8.546, 18.39], [1.629, 10.112, 18.035], [8.41, 1.479, 23.759], [1.862, 10.224, 23.385], [8.056, 6.72, 16.264], [1.889, 1.545, 19.813], [4.482, 10.128, 18.213], [9.776, 1.476, 22.284], [5.968, 1.475, 23.813], [7.112, 6.726, 23.386], [8.197, 3.109, 19.646], [3.16, 8.475, 23.758], [2.761, 6.59, 19.674], [3.16, 1.477, 23.753], [6.208, 7.652, 16.668], [8.407, 4.976, 23.756], [4.526, 4.977, 22.284], [9.006, 4.968, 20.027], [8.411, 8.476, 23.759], [8.36, 10.227, 21.802], [10.103, 3.355, 16.162], [5.639, 3.226, 21.999], [3.11, 6.726, 21.801], [5.968, 8.478, 23.81], [6.409, 3.447, 18.715], [0.387, 10.224, 21.998], [7.227, 5.028, 16.716], [4.528, 1.475, 22.282], [7.114, 10.226, 23.388], [5.639, 6.728, 21.996], [10.13, 4.882, 13.575], [4.984, 2.017, 16.458], [0.942, 3.821, 14.674], [7.206, 1.293, 15.099], [9.022, 2.756, 17.818], [8.264, 9.038, 15.312], [1.772, 9.561, 14.61], [2.941, 3.744, 15.926], [8.77, 3.876, 14.729], [5.226, 0.041, 15.452], [10.154, 5.783, 15.893], [8.556, 0.188, 10.435], [6.589, 3.495, 15.092], [1.26, 6.717, 17.965], [5.86, 8.625, 14.171], [0.394, 1.404, 18.325], [1.284, 3.213, 17.316], [4.407, 7.146, 15.327], [8.456, 0.311, 16.224], [2.227, 8.221, 13.075], [0.182, 6.603, 12.67]]}, "structure_after_r2SCAN": {"cell_angstrom": [10.5, 10.5, 29.0], "elements": "Si O Si O Si O Si Si O O O Si O Si O O O Si O O O O Si O Si O O O O Si O O O O O O Si Si Si Si Si O O O O O Si O O O O O O O O O Si O O O Si Si O O O Si O Si O O Si Si O O Hf Hf O O Hf O Hf O O O O Hf Hf O Hf O Hf O O Hf O O O O O Hf O Hf O O O O Hf O O O O Hf O O Hf O O Hf Hf O O Hf O Hf Hf O Hf O O O Hf O O O Hf O O O O O O Hf Hf O Zr O O O O O Dy Dy O Dy O O Dy O O Dy O Dy Zr O O", "tags": "010100001111110111111101100110010010111010000111100000100001010011010010121221122121122112221112211121211111221211112211122212121221221222121222111111111111111111111", "positions_angstrom": [[3.743, 9.258, 7.284], [6.136, 3.578, 10.563], [0.996, 9.025, 6.442], [4.343, 1.689, 11.233], [5.669, 6.847, 7.45], [3.729, 0.395, 7.497], [1.188, 6.043, 6.123], [9.689, 3.949, 5.892], [10.453, 9.802, 11.778], [2.683, 5.885, 12.071], [10.437, 1.458, 15.664], [8.694, 1.402, 9.295], [8.052, 9.322, 12.579], [2.515, 4.302, 11.809], [6.398, 7.084, 8.875], [7.953, 6.942, 14.04], [6.508, 4.255, 13.018], [1.192, 6.863, 16.107], [0.269, 4.475, 9.832], [1.522, 7.764, 10.485], [2.517, 6.225, 15.437], [3.195, 3.297, 12.968], [3.985, 4.706, 6.244], [0.266, 1.87, 10.915], [3.476, 1.69, 12.617], [5.349, 4.508, 5.319], [6.988, 3.467, 7.152], [8.796, 2.868, 9.926], [2.038, 0.832, 12.468], [10.188, 5.199, 8.557], [9.614, 4.097, 7.519], [3.978, 0.992, 13.964], [8.946, 6.193, 8.842], [3.477, 3.138, 6.483], [5.006, 5.106, 15.712], [4.702, 2.614, 8.565], [7.173, 4.384, 11.587], [8.913, 9.448, 11.248], [4.683, 2.944, 10.174], [4.295, 1.884, 7.18], [10.09, 3.392, 10.856], [2.595, 9.152, 6.135], [4.532, 5.652, 7.495], [8.241, 4.316, 5.186], [0.747, 9.041, 8.053], [3.359, 3.908, 10.468], [1.732, 7.26, 12.047], [8.51, 8.178, 10.333], [0.892, 3.978, 11.994], [8.18, 1.117, 6.148], [0.695, 7.567, 5.776], [9.844, 1.242, 8.158], [0.072, 10.287, 5.954], [0.232, 5.026, 5.306], [1.781, 10.364, 10.024], [2.716, 5.594, 5.719], [6.854, 4.629, 6.001], [5.634, 1.477, 6.368], [7.288, 1.22, 8.559], [8.918, 4.101, 11.909], [9.772, 1.103, 6.506], [0.971, 0.482, 11.26], [5.046, 8.304, 6.947], [3.22, 8.6, 8.677], [7.338, 5.878, 10.967], [7.775, 6.844, 9.741], [6.85, 6.189, 6.511], [1.773, 8.886, 9.335], [0.929, 5.877, 7.734], [10.278, 2.436, 5.708], [7.544, 8.518, 13.864], [7.044, 1.832, 7.063], [7.163, 0.345, 17.43], [3.32, 3.459, 21.563], [5.744, 1.79, 18.236], [2.072, 6.951, 23.149], [6.175, 5.206, 23.573], [9.689, 10.347, 17.833], [3.176, 10.425, 19.392], [0.925, 5.202, 23.576], [2.072, 3.453, 23.149], [4.523, 1.716, 19.842], [8.57, 3.453, 21.563], [7.219, 1.585, 19.682], [6.659, 6.586, 18.87], [9.984, 8.701, 22.045], [7.322, 3.454, 23.15], [4.253, 6.977, 17.806], [2.988, 3.594, 19.518], [0.927, 8.702, 23.57], [4.734, 8.705, 22.045], [5.849, 10.455, 21.76], [4.455, 5.239, 19.877], [5.541, 5.238, 17.793], [7.234, 8.895, 19.514], [0.927, 1.704, 23.572], [8.569, 6.956, 21.563], [9.741, 1.71, 19.909], [0.885, 8.462, 15.858], [5.688, 8.486, 18.312], [3.368, 5.207, 23.521], [8.455, 7.057, 19.495], [0.598, 6.95, 21.76], [4.021, 3.791, 17.808], [4.451, 8.648, 19.921], [1.964, 8.636, 19.63], [8.396, 10.503, 19.433], [9.795, 8.728, 19.903], [0.6, 3.454, 21.759], [3.318, 10.453, 21.562], [3.748, 9.208, 15.569], [9.984, 5.202, 22.046], [1.855, 5.161, 19.69], [9.249, 7.547, 17.693], [0.569, 8.756, 18.159], [1.856, 10.329, 17.798], [8.619, 1.707, 23.521], [2.071, 10.452, 23.146], [8.25, 6.869, 16.081], [2.096, 1.74, 19.612], [4.715, 10.362, 17.96], [9.985, 1.704, 22.045], [6.176, 1.704, 23.575], [7.32, 6.954, 23.148], [8.404, 3.331, 19.426], [3.369, 8.704, 23.52], [2.944, 6.804, 19.445], [3.368, 1.705, 23.514], [6.392, 7.825, 16.484], [8.616, 5.205, 23.518], [4.734, 5.205, 22.046], [9.213, 5.189, 19.788], [8.62, 8.704, 23.521], [8.568, 10.455, 21.564], [10.305, 3.454, 15.968], [5.848, 3.454, 21.761], [3.319, 6.954, 21.563], [6.177, 8.706, 23.572], [6.604, 3.672, 18.565], [0.596, 10.453, 21.759], [7.395, 5.212, 16.589], [4.736, 1.704, 22.044], [7.322, 10.454, 23.15], [5.848, 6.956, 21.758], [10.207, 5.071, 13.461], [5.298, 2.218, 16.249], [1.089, 4.061, 14.53], [7.417, 1.383, 14.872], [9.189, 2.915, 17.601], [8.406, 9.115, 15.168], [2.089, 9.8, 14.491], [3.106, 3.981, 15.714], [8.912, 4.037, 14.642], [5.414, 0.16, 15.408], [10.306, 6.044, 15.655], [8.591, 0.261, 10.412], [6.756, 3.612, 15.028], [1.432, 6.915, 17.74], [5.969, 8.794, 14.033], [0.603, 1.593, 18.13], [1.484, 3.392, 17.146], [4.591, 7.296, 15.151], [8.668, 0.433, 15.992], [2.451, 8.329, 13.011], [0.292, 6.801, 12.641]]}, "notes_on_the_results": {"known_limit": "Where our DFT code holds a lanthanide's 4f shell in the core, it uses pslibrary's PAW files with an added f projector. That projector was set by agreement with VASP, so a repeat in VASP isn't wholly independent. "}, "run_times": ["melt and quench of 2 cells with the learned potential PET-MAD, 64 runs (165 atoms): 3,005 to 5,240 s each on 4 vCPUs (AMD EPYC).", "r²SCAN relaxation in our DFT code, 128 runs (165 atoms): 149 to 958 s each on 16 vCPUs (AMD EPYC, Intel Xeon).", "HSE06 single point in our DFT code, 4 runs (165 atoms): 611 to 1,019 s each on 16 vCPUs (AMD EPYC, Intel Xeon)."]}